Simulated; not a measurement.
{"formula": "K2PdBr4Cl2", "space_group": "C2/m", "property": "band gap", "method": {"name": "HSE06, without phonons or spin–orbit coupling, but for the values that name the coupling", "program": "dft", "known_error": "We have no test on such crystals, and in our tests on nine compounds of Pd, Pt or Ir without moments, none an oxide, fluoride or chloride, HSE06 missed the measured gap by 0.3 eV on average, either way."}, "notes": ["Coordinates of k are in the reciprocal axes of the conventional cell."], "values": {"band_gap_eV": 1.43, "gap_type": "indirect", "valence_top_at": "Γ", "conduction_bottom_at": "zone-boundary point k = (0.5, 0.5, −0.5)", "least_direct_gap_eV": 1.58, "least_direct_gap_at": "zone-boundary point k = (1, 0, 0)", "band_gap_with_spin_orbit_eV": 1.4}, "structure": {"cell": {"a": 12.129, "b": 7.106, "c": 7.294, "beta": 127.44}, "sites": [["K", "4i", 0.2482, 0, 0.7703], ["Pd", "2a", 0, 0, 0], ["Br", "8j", 0.0253, 0.2451, 0.2654], ["Cl", "4i", 0.2395, 0, 0.1966]], "relaxed_in": "r²SCAN+rVV10", "starting_structure": "a calculated one, made by putting other elements into a structure from the Materials Project or the Crystallography Open Database and relaxing it with the learned potential PET-OMat"}, "ground_state": {"method": "r²SCAN+rVV10", "program": "dft", "energy_above_hull_meV_per_atom": 3, "band_gap_eV": 0.72, "magnetic_order": "none"}, "notes_on_the_results": {"notes": ["The gap with spin–orbit coupling is HSE06's, less the 0.03 eV that the coupling takes from the gap in r²SCAN on this structure."]}, "run_times": {"this_property": ["HSE06 single point (9 atoms, 4×4×4 k-mesh): 20 s on 16 vCPUs (Intel Xeon).", "r²SCAN single point, 2 runs (9 atoms): 12 s (48 k-points) and 21 s (144 k-points) on 4 vCPUs (Intel Xeon).", "r²SCAN single point with band energies (9 atoms, 105 k-points, bands at 150 k-points): 5 s on 16 vCPUs (AMD EPYC).", "r²SCAN single point with band energies (9 atoms, 105 k-points, bands at 17 k-points): 16 s on 4 vCPUs (Intel Xeon).", "r²SCAN+SOC single point with band energies (9 atoms, 4×4×4 k-mesh, with a search for the band edges over many further k-points): 14 s on 16 vCPUs (Intel Xeon).", "Together these used 14 vCPU-minutes.", "Of these, the runs added for a study of the band edges with spin–orbit coupling (methods run: r²SCAN, r²SCAN+SOC) used 8.3 vCPU-minutes.", "A calculation may also rest on runs that weren't added for it."]}}